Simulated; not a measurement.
{"formula": "Ba7Sr8", "space_group": "P4_2/mnm", "property": "orbital make-up of the electronic states", "method": {"name": "r²SCAN, with Löwdin's projections of the states", "program": "our DFT code", "known_error": "In our tests on 61 crystals, our DFT code and VASP agreed within 0.05 eV on a centre and 1 point on a share nine times in ten, but another choice of orbitals often changes a share by 10 to 60% of itself, and typically moves a centre by 0.1 eV, or by 0.3 for an early metal's d and 0.7 for a metal's p."}, "notes": ["Our DFT code projects the states on free atoms' orbitals, made orthogonal by Löwdin's method, and our own script averages over energy, so counts and shares are approximate.", "A shell's centre is the mean energy of the middle 80% of its filled states, over all its element's atoms, and its marks are the means around their 10% and 90% points. Its count includes its share of the bonds, so a formally empty shell has one too.", "Energies are from the Fermi level, and states are counted down to −17 eV. A shell may have gaps between its marks, so its centre is a mean and needn't be a level. Weight in a distant band can pull a mark far out, and the centre too.", "These states are calculated without spin–orbit coupling, which would split Ba 5p."], "caution": "The crystal's structure or ground state is in some doubt; see the notes after the results.", "values": {"filled_shells": {"Ba 5p": {"electrons_per_atom": 6.0, "centre_eV": -14.77, "lower_mark_eV": -14.9, "upper_mark_eV": -14.6}}}, "structure": {"cell": {"a": 15.202, "c": 8.044}, "sites": [["Ba", "2a", 0, 0, 0], ["Ba", "4f", 0.3981, 0.3981, 0], ["Ba", "8i", 0.0611, 0.7348, 0], ["Sr", "8i", 0.1313, 0.4673, 0], ["Sr", "8j", 0.1862, 0.1862, 0.2511]], "relaxed_in": "r²SCAN", "starting_structure": "a calculated one from the Alexandria database"}, "ground_state": {"method": "r²SCAN", "program": "our DFT code", "energy_above_hull_meV_per_atom": 42, "magnetic_order": "antiferromagnetic"}, "notes_on_the_results": {"notes": ["The states at the Fermi level have no result, since this run didn't finish.", "The remaining notes are on the crystal's structure and ground state.", "DFT often gives a metal weak moments that the real one lacks, so this one's may not be real.", "In its magnetic order, a distortion strains the crystal by up to 0.2% and shifts atoms by up to 0.07 Å, which is averaged out in the structure that is given."]}, "run_times": {"this_property": ["Our DFT code, r²SCAN single point with density of states, with its SCF unconverged, 2 runs (30 atoms, 200-point k-mesh for the density of states, spin-polarised): 61 min (45 k-points) and 3.4 h (112 k-points) on 16 vCPUs (Intel Xeon).", "Our DFT code, r²SCAN single point with density of states, 2 runs (30 atoms, 200-point k-mesh for the density of states, spin-polarised): 66 min (45 k-points) and 2.2 h (112 k-points) on 32 vCPUs.", "Together these used 177 vCPU-hours."]}}